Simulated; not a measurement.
{"formula": "SrMgI4", "space_group": "P2/m", "property": "Bader charges", "method": {"name": "r²SCAN+rVV10, with Bader's analysis of the density", "program": "our DFT code", "known_error": "In our tests on over 100 crystals, our DFT code's and VASP's mean charges of an element differed by 0.01 e in the median, and by about 0.3 e at most, in perchlorates, where our DFT code's match a calculation with all the electrons."}, "notes": ["A Bader charge is not an oxidation state: in a salt it's usually smaller, and in an alloy it also counts how the atoms share the space.", "Our own script averages the atoms' charges, and gives any maximum of the density on a bond between two like atoms of a non-metal or metalloid to those atoms.", "The values leave out spin–orbit coupling.", "The remaining notes are on the crystal's structure and ground state.", "The gap of a halide in r²SCAN+rVV10 is typically 25 to 35% too narrow, by our tests.", "With spin–orbit coupling a gap in r²SCAN+rVV10 is usually too narrow, so it needn't be nearer the real one than the gap without."], "structure": {"cell": {"a": 6.925, "b": 4.386, "c": 7.836, "beta": 88.97}, "sites": [["Sr", "1a", 0, 0, 0], ["Mg", "1f", 0, 0.5, 0.5], ["I", "2m", 0.2406, 0, 0.6407], ["I", "2n", 0.2608, 0.5, 0.1951]], "relaxed_in": "r²SCAN+rVV10", "starting_structure": "a calculated one, made by putting other elements into a structure from the Materials Project or the Crystallography Open Database and relaxing it with the learned potential PET-OMat"}, "values": {"mean_charges_e": {"Sr": 1.52, "Mg": 1.68, "I": -0.8}, "mean_basin_volumes_Å3": {"Sr": 20.0, "Mg": 6.8, "I": 52.3}}, "ground_state": {"method": "r²SCAN+rVV10", "program": "our DFT code", "energy_above_hull_meV_per_atom": 40, "magnetic_order": "none"}, "run_times": {"this_property": ["Our DFT code, r²SCAN+rVV10 single point with Bader charges (6 atoms, 168 k-points): 30 s on 4 vCPUs (Intel Xeon)."]}}